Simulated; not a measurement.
{"step": "Mo((CH3)3CNH)((CH3)3CN)(NH)* + H* → Mo((CH3)3CN)(NH)* + (CH3)3CNH2*", "face": "β-Mo₂N(001)", "about": "Part of a network of reactions for the thermal atomic layer deposition of Mo2N on itself. The slab was cut from the crystal at rev-vdW-DF2's lattice (a = 4.244, c = 7.987 Å), and is 10.3 Å thick, with its lowest 67% of atoms held and Mo and N outermost. In rev-vdW-DF2 it had the lowest surface energy of 12 endings with the film's own formula, of 8 low-index faces that aren't polar, each in its smallest cell. In rev-vdW-DF2's tests of this slab with Cl, CO and an adatom, a finer k-mesh than the energies' moved an energy of adsorption by up to 0.03 eV (1.3%), a wider cell (where the site was the same) by 0.01 eV (0.4%), and more held layers by 0.01 eV (0.6%), where the percentages are of those energies' mean size. In rev-vdW-DF2 3.5% of the bulk crystal's phonon modes are imaginary, down to 125i cm⁻¹, so it may distort, though this slab didn't. By that functional's static energies this ending would take up more N wherever the film is stable, so a lone fragment here binds to a face that would probably be partly covered. Vibrations are taken on a rigid slab, so by the reduced mass the stretch of a bond to one of its N, other than H's, can be a quarter or more too low. The film is taken to be this form of the crystal, though it may grow in another, or be amorphous.", "method": "Plane-wave PAW DFT in our DFT code. rev-vdW-DF2 made the structures and vibrations, from starts that learned potentials proposed, and r²SCAN+rVV10, optB88-vdW and RPBE are single points on those structures. optB88-vdW is close kin to rev-vdW-DF2, so their agreement shows little, and RPBE has no dispersion, so it binds large fragments too weakly. A star marks what is adsorbed. Each fragment is alone in its cell on a clean face, where a film that grows is crowded and rough. Energies are electronic, with no zero-point energy unless they say so. The slab is Mo108N54, with its lowest 108 atoms held, in a cell of 1.62 nm² by 30 Å, with a dipole correction. Its k-mesh is 2×2 shifted for structures and 2×2 shifted for energies, which are extrapolated from a Gaussian smearing of 0.2 eV. Each energy had a search for lower electronic states. rev-vdW-DF2's also tested for a magnet, and the other methods have spin only where it found one. Wavenumbers are with the slab held still, so by the reduced mass the stretch of a bond to one of its atoms is too low, by up to about half where that atom is much the lighter. Reactants and products are each at their lowest found, and apart, from runs that aren't among those timed here. Atoms count as bonded within 1.22 times the sum of their covalent radii plus 0.1 Å, and hollows of different stacking aren't told apart.", "search": "The learned potential PET-MAD began 18 scans and 40 guesses with the bonds half made, and refined the lowest, which it also tried at 24 other places. Another learned potential climbed from 32 copies of the lowest tops. DFT tried 2 of the lowest paths, and a lower one may exist. Moves between sites and conformers are taken to be faster than the step. One calculator jumped between all these structures, which is the likely cause of any warning on its trajectory's energy.", "known_errors": ["Against 15 barriers of small molecules on Ru, Rh, Ir and NiAl, derived from measurements (three are those of functionals that match molecular beams, one of them RPBE), the mean absolute error was 0.41 eV (46% of the mean size) in rev-vdW-DF2, 0.50 (55%) in r²SCAN+rVV10, 0.35 (39%) in optB88-vdW and 0.16 (18%) in RPBE. On average rev-vdW-DF2 put the 7 from the gas 0.56 eV (77%) too low, the 5 splittings on the surface 0.29 eV (31%) too low and the 3 recombinations 0.28 eV (22%) too high. In rev-vdW-DF2, 29 differences between them of over 0.2 eV (0.87 on average) were 58% off, and 86% had the right sign. So rev-vdW-DF2 missed our pass mark (0.2 eV and 25%, with differences under 50% off and 85% right in sign). RPBE met it. Trends between faces are barely tested. No measured case had a halogen, a precursor or a large ligand, or was on Mo or a silicide.", "In all 26 whole reactions that were checked against tabulated enthalpies (of metal halides, carbonyls and RuO₄), all four methods put the way from the gaseous precursor to the film too far uphill, by a mean 1.6 to 1.9 eV a molecule (47% to 57% of the mean size). Their spread doesn't show this error, and how it's shared among the steps is unknown.", "A random 162 steps were searched again on PET-MAD alone, about three times as hard and from another seed. In rev-vdW-DF2 its top was over 0.1 eV lower (about 14% of a typical barrier) in 24, and that much higher in 11. Only 10 of the lower ones were converged saddles that lead to the products, and those were at most 0.5 eV lower.", "As a test of the program alone, VASP made r²SCAN+rVV10 single points on the same structures for 1099 steps of smaller fragments without spin. Its barriers differed from our DFT code's by a mean 0.004 eV (0.6% of their mean size), and by at most 0.03."], "outcome": "The top is a saddle that was converged on DFT's forces, with a negative curvature along its mode. DFT relaxations from its two sides gave the structures before and after it. Those could stop at 0.05 eV/Å, so either may be a shelf and no true minimum.", "top_above_the_reactants_eV": {"rev-vdW-DF2": 1.8, "r²SCAN+rVV10": 1.9, "optB88-vdW": 1.83, "RPBE": 1.88, "range": "0.10 eV, 5% of their mean size (0.10 eV without RPBE)"}, "reaction_energy_eV": {"rev-vdW-DF2": 0.22, "r²SCAN+rVV10": 0.19, "optB88-vdW": 0.21, "RPBE": -0.01, "range": "0.23 eV, 146% of their mean size (0.03 eV without RPBE)", "signs": "too near zero to tell"}, "rates": {"about": "By transition-state theory, at kT/h over the highest in free energy of the top and the two sides, with no tunnelling, diffusion or count of equivalent paths. Where two fragments meet, a constant is per site, and is to be multiplied by both coverages. The adsorbate's atoms vibrate harmonically on a rigid slab, with imaginary modes and those under 50 cm⁻¹ raised to that, which understates the entropy of what is loosely bound.", "°C": [200, 300, 400], "forward": {"rev-vdW-DF2_zero_point_change_to_the_top_eV": 0.01, "rev-vdW-DF2_prefactor_over_the_top_at_300_°C_per_s": "1.0e+13", "log10_rate_constant_per_s": {"rev-vdW-DF2": [-6.3, -2.9, -0.5], "r²SCAN+rVV10": [-7.4, -3.8, -1.3], "optB88-vdW": [-6.6, -3.1, -0.7], "RPBE": [-7.2, -3.6, -1.1], "range": [1.1, 0.9, 0.8], "range_without_RPBE": [1.1, 0.9, 0.8]}}, "backward": {"rev-vdW-DF2_zero_point_change_to_the_top_eV": -0.19, "rev-vdW-DF2_prefactor_over_the_top_at_300_°C_per_s": "1.7e+12", "log10_rate_constant_per_s": {"rev-vdW-DF2": [-2.6, 0.0, 1.9], "r²SCAN+rVV10": [-4.0, -1.2, 0.9], "optB88-vdW": [-3.0, -0.3, 1.6], "RPBE": [-5.9, -2.7, -0.4], "range": [3.3, 2.7, 2.3], "range_without_RPBE": [1.4, 1.2, 1.0]}}}, "in_rev-vdW-DF2": {"apart": {"Mo((CH3)3CNH)((CH3)3CN)(NH)*": "Mo to 4 Mo; N to 1 Mo (×3)", "H*": "H to 4 Mo", "Mo((CH3)3CN)(NH)*": "Mo to 4 Mo; N to 1 Mo (×2)", "(CH3)3CNH2*": "N to 1 Mo"}, "along_the_path": {"before": {"eV_against_the_top_on_the_structures_mesh": -1.51, "parting_Mo1–N15_Å": 2.11, "forming_N15–H33_Å": 2.88, "bonded": "Mo to 4 Mo; N to 1 Mo (×3); H to 4 Mo"}, "top": {"eV_against_the_top_on_the_structures_mesh": 0.0, "parting_Mo1–N15_Å": 2.23, "forming_N15–H33_Å": 1.39, "bonded": "Mo to 4 Mo; N to 1 Mo (×3); H to 1 Mo"}, "after": {"eV_against_the_top_on_the_structures_mesh": -0.96, "parting_Mo1–N15_Å": 3.24, "forming_N15–H33_Å": 1.04, "bonded": "Mo to 4 Mo; N to 1 Mo (×3)"}}, "at_the_top": {"bonds_to_the_slab_Å": {"Mo1–Mo(s)": [2.63, 2.8, 2.82, 2.99], "N15–Mo(s)": [2.33], "N30–Mo(s)": [2.06], "N31–Mo(s)": [2.08], "H33–Mo(s)": [1.91]}, "own_bonds_Å": {"C2–C6": 1.53, "C6–C7": 1.53, "C6–C11": 1.53, "Mo1–N15": 2.23, "C6–N15": 1.51, "C17–C21": 1.54, "C21–C22": 1.54, "C21–C26": 1.54, "Mo1–N30": 1.93, "C21–N30": 1.46, "Mo1–N31": 1.9}, "bader_charge_e": -0.82, "bader_charges_e": {"Mo1": 1.16, "C2": 0.01, "C6": 0.32, "C7": 0.01, "C11": 0.01, "N15": -1.03, "C17": -0.03, "C21": 0.38, "C22": 0.02, "C26": 0.01, "N30": -1.13, "N31": -1.2}, "work_function_eV": {"clean": 4.16, "with_it": 3.23}, "d_band_centre_of_the_bonded_atoms_when_clean_eV": -0.31, "largest_move_of_a_slab_atom_Å": 0.16, "wavenumbers_cm-1": "1251i 56 64 67 75 80 95 104 134 155 173 187 203 204 224 234 240 244 272 288 302 327 335 360 366 367 393 402 452 471 492 501 513 519 584 614 677 713 738 772 854 874 892 895 910 929 930 980 986 987 1008 1011 1077 1152 1165 1167 1183 1193 1201 1279 1299 1323 1329 1341 1353 1365 1371 1406 1411 1414 1419 1424 1430 1435 1437 1439 1448 1453 1481 2719 2801 2908 2918 2923 2926 2960 2976 2978 2983 2990 2995 2997 2999 3001 3004 3007 3029 3273 3395", "structure_Å": "Mo1 0.00 0.00 1.66; C2 -0.42 -1.95 4.42; H3 -0.99 -1.04 4.20; H4 0.60 -1.67 4.74; H5 -0.90 -2.46 5.27; C6 -0.38 -2.89 3.21; C7 0.41 -4.16 3.55; H8 0.46 -4.84 2.69; H9 1.44 -3.91 3.85; H10 -0.07 -4.69 4.38; C11 -1.80 -3.24 2.79; H12 -1.79 -4.01 1.99; H13 -2.35 -2.35 2.44; H14 -2.35 -3.69 3.63; N15 0.32 -2.17 2.08; H16 1.33 -2.17 2.28; C17 3.70 1.98 2.55; H18 3.16 2.86 2.15; H19 4.42 1.56 1.80; H20 4.31 2.32 3.40; C21 2.72 0.87 2.96; C22 3.54 -0.34 3.46; H23 4.19 -0.05 4.30; H24 4.17 -0.73 2.65; H25 2.87 -1.15 3.80; C26 1.82 1.41 4.08; H27 1.25 2.28 3.72; H28 1.11 0.63 4.41; H29 2.41 1.71 4.96; N30 1.88 0.42 1.85; N31 -1.86 0.34 1.88; H32 -2.50 0.84 2.49; H33 0.41 -3.17 1.12; Mo(s) 2.09 0.28 -0.20; Mo(s) -2.12 0.25 -0.19; Mo(s) -0.06 2.31 -0.24; Mo(s) 0.00 -1.86 -0.21"}}, "notes": ["Whatever has over nine atoms other than H is in a wider cell than the rest. Each energy is taken against its own cell's clean slab."], "doubts": ["Some of these results are doubtful; see the notes after them."], "notes_on_the_results": {"doubts": ["Mo((CH3)3CN)(NH)* had the program's warning on its electronic state: density in vacuum."]}, "run_times": ["a search for a fragment's poses with the learned potential PET-MAD (194 atoms): 1,898 s on 16 vCPUs (AMD EPYC).", "a search for a step's saddles with the learned potential PET-MAD (195 atoms): 3,639 s on 16 vCPUs (AMD EPYC).", "rev-vdW-DF2 search for a saddle and its ends in our DFT code, with the learned potential PET-MAD choosing the steps, 2 runs (195 atoms): 2,012 to 7,750 s each on 16 vCPUs (AMD EPYC, Intel Xeon).", "rev-vdW-DF2 relaxation of a slab in our DFT code (162 atoms): 446 s on 16 vCPUs (Intel Xeon).", "rev-vdW-DF2 single point on a slab in our DFT code, with a search for lower electronic states, 3 runs (162 to 195 atoms): 199 to 825 s each on 16 vCPUs (AMD EPYC, Intel Xeon).", "r²SCAN+rVV10 single point on a slab in our DFT code, with a search for lower electronic states, 2 runs (162 to 195 atoms): 429 to 519 s each on 16 vCPUs (AMD EPYC, Intel Xeon).", "optB88-vdW single point on a slab in our DFT code, with a search for lower electronic states, 2 runs (162 to 195 atoms): 92 to 121 s each on 16 vCPUs (AMD EPYC, Intel Xeon).", "RPBE single point on a slab in our DFT code, with a search for lower electronic states, 2 runs (162 to 195 atoms): 101 to 283 s each on 16 vCPUs (Intel Xeon).", "searches for saddles and their ends with a learned potential, and not DFT (195 atoms): 27 s on one shared H100.", "rev-vdW-DF2 force constants of an adsorbate by finite differences in our DFT code, 6 runs (195 atoms): 2,295 to 4,705 s each on 16 vCPUs (AMD EPYC, Intel Xeon)."]}